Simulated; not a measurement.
{"formula": "CaAgP", "space_group": "P-62m", "property": "point defect", "of": {"defect": "interstitial P"}, "method": {"name": "r²SCAN supercell at one k-point, searched from several starting structures in PBEsol, corrected for its size, and set against HSE06's band edges", "program": "VASP 6.6.1, with our DFT code for the band edges and the permittivity, and pydefect 0.10.1 for the correction", "known_error": "This sort of defect wasn't checked systematically, but donors' levels deeper than 0.1 eV were 0.4 eV from measured ones on average, and anion vacancies' 0.6 eV; formation energies were 0.5 eV off for Schottky and Frenkel pairs, nearly all in halides, and a like calculation of neutral oxygen vacancies was 0.8 eV off; those tests had no host whose gap r²SCAN closes."}, "notes": ["Charges from −1 to −3 were calculated, in a supercell of 54 atoms whose images lie 10.9 Å apart. There, at one mean-value k-point, away from Γ, VASP relaxed eight defect structures with PBEsol, and then, with r²SCAN, the best at each charge that the defect held. A relaxation stops, often at its first step in the second functional, once it is predicted to gain under 4 meV more in the first or 8 meV in the second, and that gain is counted. One that runs out of steps may have up to 50 meV left. The size correction (after Kumagai and Oba) uses a static permittivity of 18 to 25 by axis, from our DFT code's perturbation theory with r²SCAN. That functional gives this crystal next to no gap, so the permittivity is a rough one, from a coarse k-mesh that avoids the points of high symmetry."], "caution": "Some of these results are doubtful; see the notes after them.", "structure": {"cell": {"a": 7.031, "c": 4.184}, "sites": [["Ca", "3f", 0.4119, 0, 0], ["Ag", "3g", 0.7482, 0, 0.5], ["P", "1a", 0, 0, 0], ["P", "2d", "1/3", "2/3", 0.5]], "relaxed_in": "r²SCAN", "starting_structure": "a measured one from the Crystallography Open Database"}, "values": {"host_band_gap_eV": 0.15, "stable_charges": [0, -1], "further_charges_may_be_stable": true, "transition_levels": [{"charges": "0/-1", "above_valence_band_eV": 0.02, "below_conduction_band_eV": 0.13, "kind": "shallow acceptor"}], "formation_energy_with_fermi_level_at_valence_band_top_eV": {"0": 2.44, "-1": 2.46}, "formation_energy_with_fermi_level_in_mid_gap_eV": 2.39, "growth_for_these_energies": {"favours_the_defect": "most", "chemical_potentials_from_elements_at_0_K_eV": {"P": -0.3}, "in_equilibrium_with": ["elemental Ag", "solid Ca₅P₈ from the Materials Project"]}, "opposite_growth": {"chemical_potentials_from_elements_at_0_K_eV": {"P": -1.13}, "in_equilibrium_with": ["elemental Ag", "solid Ca₄P₃ (structure by analogy)"], "adds_to_formation_energy_eV": 0.82}}, "ground_state": {"method": "r²SCAN", "program": "our DFT code", "energy_above_hull_meV_per_atom": 0, "magnetic_order": "none"}, "notes_on_the_results": {"notes": ["Aligned by the mean electrostatic potential, HSE06's valence-band top lies 0.21 eV below r²SCAN's, and its conduction-band bottom 0.06 eV below r²SCAN's, whose gap is 0.01 eV with the supercell's settings. Since its bands meet or nearly do, r²SCAN's edges needn't be the same states as HSE06's, so whatever rests on them is rough. Unless it is said below, a deep level stays put while those edges move, so its depth changes by that edge's shift.", "The level (0/−1) is shallow: no supercell had that charge, and a hydrogen-like model with a calculated band mass of 0.68 free-electron masses binds it by roughly 0.023 eV.", "At a charge of −1, it has 1 P at 2.12 Å and 3 Ag at 2.40 Å, and one P atom has moved 1.1 Å away from it.", "From its element at 0 K, whatever else that would form, it costs 0.30 eV less.", "No run was made at a charge of 0, so a deeper state there isn't ruled out. No run was made at a positive charge, since the search stops where PBEsol shows no level of the defect's own for more holes, so such a state isn't ruled out.", "Only its likeliest places were calculated, so a lower one may have been missed. With so narrow a gap in r²SCAN the bands are far from parabolic, so the band mass is rough, and so is a shallow level's depth. Only the nearest neighbours are listed, so longer bonds may be left out.", "The remaining notes are on the crystal's structure and ground state.", "The ground state's bands, in r²SCAN, touch or overlap only slightly, and that functional can close a real gap."]}, "run_times": {"this_property": ["Our DFT code, r²SCAN single point (9 atoms, 96 k-points): 9 s on 4 vCPUs (AMD EPYC).", "Our DFT code, HSE06 single point with band energies, 3 runs (9 atoms, 112 k-points): from 54 s (bands at 1 k-point) to 71 s (bands at 3 k-points) on 16 vCPUs (AMD EPYC), summing to 3.1 min.", "Our DFT code, r²SCAN single point with band energies (9 atoms, 112 k-points, bands at 4 k-points): 10 s on 4 vCPUs (AMD EPYC).", "Our DFT code, r²SCAN DFPT permittivity and Born charges with their ground state (9 atoms, 54 k-points): 4.7 min on 4 vCPUs (AMD EPYC).", "Our DFT code, r²SCAN DFPT Γ-point phonons with their ground state (9 atoms, 54 k-points): 16 min on 4 vCPUs (AMD EPYC).", "pydefect, finite-size charge corrections, 9 runs: 2 to 3 s each on 4 vCPUs (AMD EPYC), summing to 22 s.", "Its runs, timed or not, include those on the perfect crystal, and any on an element, but not those behind its hull of competing phases."]}}